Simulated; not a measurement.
{"formula": "CuVF6", "space_group": "P-1", "property": "a calculation that gave no result", "of": {"calculation": "magnetocrystalline anisotropy", "settings": {"functional": "r2SCAN", "self-consistent": false}}, "method": {"name": "magnetocrystalline anisotropy, for the crystal as relaxed in r²SCAN", "program": "dft"}, "notes": ["The remaining notes are on the crystal's structure and ground state.", "r²SCAN can choose the wrong magnetic order, or give one to a crystal that really has none."], "caution": "The crystal's structure or ground state is in some doubt; see the notes after the results.", "structure": {"cell": {"a": 4.877, "b": 4.982, "c": 5.212, "alpha": 116.43, "beta": 89.97, "gamma": 117.69}, "sites": [["Cu", "1a", 0, 0, 0], ["V", "1f", 0.5, 0, 0.5], ["F", "2i", 0.1286, 0.8819, 0.2614], ["F", "2i", 0.2612, 0.8753, 0.7536], ["F", "2i", 0.4114, 0.5625, 0.2769]], "relaxed_in": "r²SCAN", "starting_structure": "a calculated one, made by putting other elements into a structure from the Materials Project or the Crystallography Open Database and relaxing it with the learned potential PET-OMat"}, "ground_state": {"method": "r²SCAN", "program": "dft", "energy_above_hull_meV_per_atom": 0, "magnetic_order": "ferrimagnetic"}, "notes_on_the_results": {"notes": ["The anisotropy is not settled, since second variation couldn't be solved, and self-consistent runs alone aren't made for an order of so low a symmetry. The finest k-mesh has 180 points, with a smearing of 0.05 eV.", "The remaining notes are on the crystal's structure and ground state.", "Without a U, the gap in r²SCAN of a compound with moments on an open d shell can be several times too narrow."]}, "run_times": {"this_calculation": ["r²SCAN single point with force-theorem magnetic anisotropy, stopped by an error (8 atoms, 180 k-points, spin-polarised): 25 s on 16 vCPUs (AMD EPYC).", "r²SCAN single point (8 atoms, 180 k-points, spin-polarised): 51 s on 4 vCPUs (AMD EPYC).", "pymatgen, Ewald sums of magnetic dipoles: 2 s on 4 vCPUs (AMD EPYC).", "Together these used 10 vCPU-minutes."]}}